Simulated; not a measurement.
{"formula": "Nb2RuB2", "space_group": "Immm", "property": "Bader charges", "method": {"name": "r²SCAN, with Bader's analysis of the density", "program": "our DFT code", "known_error": "In our tests on over 100 crystals, our DFT code's and VASP's mean charges of an element differed by 0.01 e in the median, and by about 0.3 e at most, in perchlorates, where our DFT code's match a calculation with all the electrons."}, "notes": ["A Bader charge is not an oxidation state: in a salt it's usually smaller, and in an alloy it also counts how the atoms share the space.", "Our own script averages the atoms' charges, and gives any maximum of the density on a bond between two like atoms of a non-metal or metalloid to those atoms.", "Electrons between the atoms, as in an electride, count as an atom's unless the density has a maximum there."], "caution": "The crystal's structure or ground state is in some doubt; see the notes after the results.", "structure": {"cell": {"a": 3.22, "b": 4.883, "c": 7.588}, "sites": [["Nb", "4i", 0, 0, 0.2938], ["Ru", "2b", 0, 0.5, 0.5], ["B", "4g", 0, 0.3168, 0]], "relaxed_in": "r²SCAN", "starting_structure": "a calculated one from the Alexandria database"}, "values": {"mean_charges_e": {"Nb": 1.24, "Ru": -0.72, "B": -0.89}, "mean_basin_volumes_Å3": {"Nb": 12.7, "Ru": 15.7, "B": 9.3}}, "ground_state": {"method": "r²SCAN", "program": "our DFT code", "energy_above_hull_meV_per_atom": 76, "magnetic_order": "ferromagnetic", "kind_of_order_is_decided_in_this_method": false}, "notes_on_the_results": {"notes": ["The remaining notes are on the crystal's structure and ground state.", "The magnetic order is undecided, since the lowest states are too close to rank with confidence. DFT often gives a metal weak moments that the real one lacks, so this one's may not be real."]}, "run_times": {"this_property": ["Our DFT code, r²SCAN single point with Bader charges (5 atoms, 1,536 k-points, spin-polarised): 69 s on 4 vCPUs (Intel Xeon)."]}}